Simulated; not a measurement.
{"title": "Further dissociation, on bare Ir(111): first MoO₂Cl₂ dissociates at its bond to Cl; and in this step the fragment gives Cl to the face", "sort": "further dissociation", "process": "Steps of this sort occur in chemical vapour and atomic layer deposition. These molecules and this surface are one of many combinations that were calculated for comparison, and need not be a working process.", "equation": "MoO₂Cl* → MoO₂* + Cl*", "notation": "A star marks what is bound to the surface.", "surface": "bare Ir(111), carrying the product of MoO₂Cl₂ → MoO₂Cl* + Cl*. Its Mo atom is bonded to three Ir of the face's own", "molecules": ["MoO₂Cl₂, dichlorodioxomolybdenum"], "series": [{"series": "on several surfaces: first MoO₂Cl₂ dissociates at its bond to Cl; and in this step the fragment gives Cl to the face", "what_changes": "the surface", "here": "bare Ir(111)"}, {"series": "on bare Ir(111): first a precursor of Mo dissociates at its bond to Cl; and in this step the fragment gives Cl to the face", "what_changes": "the rest of the precursor", "here": "MoO₂Cl₂"}, {"series": "on bare Ir(111): MoO₂Cl₂ loses one Cl after another, the first as it arrives from the gas", "what_changes": "the number of ligands already lost", "here": 1}], "method": {"slab": "The slab was cut from the bulk crystal, with 4 atomic layers. The lowest 2 are held at the bulk's places. The cell has r²SCAN+rVV10's own lattice constants. For this record DFT relaxed all but the 32 held atoms of the slab's 69 (Ir₆₄MoO₂Cl₂), in a periodic cell of 10.84 by 10.84 Å at 120° (1.02 nm²) that is 22.5 Å high.", "dft": "Plane-wave PAW DFT in our DFT code, with a cutoff of 570 eV (around which the plane waves fade out), a 3×3 mesh of k-points shifted from Γ by 0.5 and 0.5 of a step, Gaussian smearing of 0.2 eV and a dipole correction. Structures were converged on r²SCAN+rVV10's own forces, to 0.03 eV/Å unless a doubt says otherwise, by our optimiser, in which a learned potential only chooses the next point. Each energy is then a single point with a search for lower electronic states, magnetic ones included. The values in rev-vdW-DF2 and RPBE are such single points on r²SCAN+rVV10's structures, and not those methods' own minima or saddles. RPBE has no dispersion term, so can put a state that dispersion binds, as it does a large adsorbed molecule, far too high.", "search": "Paths were searched with the potential PET-MAD (PET-MAD-S 1.6, learned from r²SCAN without spin), with D3(BJ) added. From 3 choices of reacting atoms it relaxed 197 poses with the bonds half made, tried to climb from 9 of them to saddles, and drove the bonds from 20 other starts, and found 28 paths, repeats included. The choices were of these sorts: towards an Ir atom bonded to nine Ir and one Mo; towards an Ir atom bonded to nine Ir. A second learned potential made 128 further searches for saddles. 8 of the lowest paths were then tried in DFT. The record gives one that runs downhill from the gas if there is one, and otherwise the lowest, preferring those without side reactions. Each saddle has a negative curvature in DFT, and was followed down on both sides. A lower path, or another reaction altogether, may exist.", "zero_point_terms": "They are harmonic, from the vibrations of 5 atoms at and around the reacting bonds, with all the others held. Each is for r²SCAN+rVV10's own states, and needn't suit a method whose value is between others.", "warnings": "The optimiser's points go through the program's interface for dynamics, which can warn of a trajectory's energy whenever the search jumps to an unrelated structure. A real change of electronic state at a given structure shows against its single point, and is then listed as a doubt."}, "known_errors": ["This sort of step hasn't been checked against measurements. Where 17 of our saddles' energies from the gas were set against experiments, mostly for small molecules on silicon and metals, r²SCAN+rVV10 was off by 0.38 eV on average (70% of their mean size), and too low in 16. On the same structures the error was 0.30 eV (55%) in rev-vdW-DF2, 0.28 eV (51%) in RPBE.", "In 97 random steps of this kind, searched with one potential, a second search with twice the tries found a path more than 0.1 eV lower, or one with no barrier, in 16, where barriers averaged 0.9 eV. Three slower ones hadn't ended, and neither search can find a mechanism that wasn't among its routes.", "On our structures, mostly of non-metals, VASP's single points repeated 133 of r²SCAN+rVV10's barriers to 0.008 eV on average (1% of their mean size), and 159 reaction energies to 0.012 eV (1%). A finer k-mesh moved such values by under 0.01 eV on average (under 1%), and by 0.17 eV at most.", "Energies are electronic ones, extrapolated to no smearing, with no zero-point, thermal or entropy terms and no spin–orbit coupling. They hold for this slab and coverage, and the slab's size wasn't varied for this case."], "reacting_bonds": {"site_and_mechanism": "towards an Ir atom bonded to nine Ir and one Mo", "bonds_to_break": ["Mo65–Cl69"], "pairs_that_the_search_drew_together": ["Cl69–Ir51"]}, "outcome": "One saddle was found on the path.", "values": [{"quantity": "barrier", "definition": "The energy of the saddle less that of the surface before the step. The path itself starts 0.19 eV above the latter, and no barrier between those two was calculated.", "eV": {"r²SCAN+rVV10": 0.69, "rev-vdW-DF2": 0.63, "RPBE": 0.68}, "agreement": "The slab's 2 methods with dispersion span 0.06 eV, or 9% of r²SCAN+rVV10's value.", "zero_point_term_to_add_eV": {"r²SCAN+rVV10": -0.02}}, {"quantity": "reverse barrier", "definition": "The energy of the saddle less that of the path's end.", "eV": {"r²SCAN+rVV10": 0.23, "rev-vdW-DF2": 0.17, "RPBE": 0.1}, "agreement": "The slab's 2 methods with dispersion span 0.06 eV, or 26% of r²SCAN+rVV10's value.", "zero_point_term_to_add_eV": {"r²SCAN+rVV10": -0.01}}, {"quantity": "reaction energy", "definition": "The energy of the path's end less that of the surface before the step. It's negative where the step releases energy. The product is the minimum in which this path ends, and may not be the lowest.", "eV": {"r²SCAN+rVV10": 0.46, "rev-vdW-DF2": 0.46, "RPBE": 0.57}, "agreement": "The slab's 2 methods with dispersion agree on the sign, and span 0.00 eV, or 0% of r²SCAN+rVV10's value. RPBE, without dispersion, has the same sign as r²SCAN+rVV10.", "zero_point_term_to_add_eV": {"r²SCAN+rVV10": -0.01}}, {"quantity": "reaction energy to the lowest product found", "definition": "The same equation's energy, to the lowest product of a separate search over sites and conformers, which a learned potential proposed and DFT relaxed. No path to that product was calculated. This case's series take this value. Its route or site, before it relaxed: towards an Ir atom bonded to nine Ir. In it Mo65 is bonded to O67, O66, Ir51, Ir55 and Ir56; Cl69 is bonded to Ir57, Ir62 and Ir58.", "eV": {"r²SCAN+rVV10": 0.4, "rev-vdW-DF2": 0.4, "RPBE": 0.53}, "agreement": "The slab's 2 methods with dispersion agree on the sign, and span 0.00 eV, or 0% of r²SCAN+rVV10's value. RPBE, without dispersion, has the same sign as r²SCAN+rVV10."}], "rate_constants": {"about": "log₁₀ of rates in s⁻¹ over one saddle at one site, by harmonic transition-state theory. Each takes its method's energies, and r²SCAN+rVV10's quantum vibrations of the atoms that the zero-point terms cover, with those under 50 cm⁻¹ raised to that. The spread is that of the methods with dispersion. It isn't the whole error, since tunnelling, other paths, anharmonic motion and the other atoms' entropy are left out. None is given where a barrier is too low for the theory, or from a molecule that the method binds by under 3kT. They haven't been checked against measurements, and aren't rates of growth or etching.", "tables": [{"of": "From the surface before the step over the saddle.", "rates": [{"celsius": 100, "log10_per_second": {"r²SCAN+rVV10": 3.3, "rev-vdW-DF2": 4.2, "RPBE": 3.5}, "spread_in_decades": 0.9}, {"celsius": 200, "log10_per_second": {"r²SCAN+rVV10": 5.3, "rev-vdW-DF2": 6.0, "RPBE": 5.5}, "spread_in_decades": 0.7}, {"celsius": 300, "log10_per_second": {"r²SCAN+rVV10": 6.6, "rev-vdW-DF2": 7.1, "RPBE": 6.7}, "spread_in_decades": 0.5}, {"celsius": 400, "log10_per_second": {"r²SCAN+rVV10": 7.5, "rev-vdW-DF2": 8.0, "RPBE": 7.6}, "spread_in_decades": 0.5}]}, {"of": "Backwards from the path's end over the saddle.", "rates": [{"celsius": 100, "log10_per_second": {"r²SCAN+rVV10": 9.6, "rev-vdW-DF2": 10.4, "RPBE": 11.3}, "spread_in_decades": 0.8}, {"celsius": 200, "log10_per_second": {"r²SCAN+rVV10": 10.2, "rev-vdW-DF2": 10.9, "RPBE": 11.6}, "spread_in_decades": 0.7}, {"celsius": 300, "log10_per_second": {"r²SCAN+rVV10": 10.7, "rev-vdW-DF2": 11.2, "RPBE": 11.8}, "spread_in_decades": 0.5}, {"celsius": 400, "log10_per_second": {"r²SCAN+rVV10": 11.0, "rev-vdW-DF2": 11.4, "RPBE": 11.9}, "spread_in_decades": 0.4}]}]}, "states": {"about": "All of these are r²SCAN+rVV10's, unless a key names another method. An atom's number is its place in the cell, and a bonded neighbour is any atom within about 1.3 times the sum of the covalent radii, which at a saddle can be a mere contact. Energies count from the surface before the step, with any arriving gas far away. An imaginary wavenumber is from DFT's curvature along a direction that the optimiser's model gave, so its size is a lower limit. A d band's centre is taken from 10 eV below the Fermi level to 5 eV above. The dipole is the whole cell's, and is positive where its positive end is on top.", "in_order": [{"state": "the surface before the step", "is": "a minimum", "energy_eV": 0.0, "lengths_Å": {"Mo65–Cl69": 2.26, "Cl69–Ir51": 3.79}, "bonded_neighbours_Å": {"Ir51": "Mo65 2.46, 9 Ir at 2.65 to 2.84", "Mo65": "O67 1.77, O66 1.77, Cl69 2.26, Ir51 2.46, Ir56 2.77, Ir55 2.78", "Cl69": "Mo65 2.26"}, "bader_charges_e": {"Ir51": -0.29, "Mo65": 2.05, "Cl69": -0.51}, "work_function_eV": 5.49, "d_band_centres_from_the_fermi_level_eV": {"Ir51": -2.64, "Mo65": -0.89}, "dipole_e_Å": 0.08}, {"state": "the path's start", "is": "a minimum", "energy_eV": 0.19, "lengths_Å": {"Mo65–Cl69": 2.32, "Cl69–Ir51": 2.58}, "other_bonds_since_the_reactants": "Ir51–Mo65 and Ir55–O67 parted"}, {"state": "the saddle", "is": "a saddle", "energy_eV": 0.69, "lengths_Å": {"Mo65–Cl69": 3.38, "Cl69–Ir51": 2.33}, "imaginary_wavenumber_per_cm": 48, "bonded_neighbours_Å": {"Ir51": "Cl69 2.33, 9 Ir at 2.69 to 2.79", "Mo65": "O67 1.69, O66 1.80, Ir55 2.49, Ir60 2.51, Ir56 2.84", "Cl69": "Ir51 2.33"}, "bader_charges_e": {"Ir51": 0.16, "Mo65": 1.97, "Cl69": -0.43}, "work_function_eV": 6.05, "dipole_e_Å": -0.23, "other_bonds_since_the_reactants": "Ir60–Mo65 formed, and Ir51–Mo65 and Ir55–O67 parted"}, {"state": "the path's end", "is": "a minimum", "energy_eV": 0.46, "lengths_Å": {"Mo65–Cl69": 4.92, "Cl69–Ir51": 2.47}, "bonded_neighbours_Å": {"Ir51": "Cl69 2.47, 9 Ir at 2.64 to 2.77", "Mo65": "O67 1.69, O66 1.80, Ir60 2.48, Ir55 2.48, Ir56 2.86", "Cl69": "Ir51 2.47, Ir62 2.50, Ir63 2.50"}, "bader_charges_e": {"Ir51": 0.07, "Mo65": 1.94, "Cl69": -0.35}, "work_function_eV": 5.75, "dipole_e_Å": -0.07, "other_bonds_since_the_reactants": "Ir60–Mo65, Ir62–Cl69 and Ir63–Cl69 formed, and Ir51–Mo65 and Ir55–O67 parted"}]}, "structures": {"about": "Positions in Å of the reacting groups and the atoms that hold them, with the vacuum along +z. The slab is periodic in its plane, so two bonded atoms may be printed a cell apart. The minima and saddles are r²SCAN+rVV10's.", "the path's start": "Ir51 2.66 1.52 12.65; Ir55 5.47 1.53 12.66; Ir56 4.08 3.98 12.63; Ir60 6.81 3.93 12.56; Ir62 1.34 -0.80 12.55; Ir63 -0.03 1.56 12.56; Mo65 4.64 2.28 14.84; O66 4.22 4.01 14.70; O67 5.79 1.99 16.03; Cl69 2.59 1.25 15.21", "the saddle": "Ir51 2.69 1.53 12.64; Ir55 5.43 1.51 12.64; Ir56 4.04 3.96 12.62; Ir60 6.81 3.95 12.67; Ir62 1.34 -0.80 12.55; Ir63 -0.03 1.55 12.56; Mo65 5.70 2.91 14.67; O66 4.25 3.99 14.68; O67 6.54 2.50 16.08; Cl69 2.75 1.28 14.95", "the path's end": "Ir51 2.72 1.56 12.58; Ir55 5.41 1.50 12.67; Ir56 4.04 3.94 12.63; Ir60 6.81 3.97 12.66; Ir62 1.36 -0.83 12.58; Ir63 -0.05 1.58 12.59; Mo65 5.79 2.93 14.66; O66 4.22 3.82 14.72; O67 6.61 2.45 16.06; Cl69 1.36 0.78 14.50"}, "run_times": ["search for the lowest product with the learned potential PET-MAD and D3(BJ), 2 runs (69 atoms): 285 to 324 s each on 16 vCPUs (AMD EPYC, Intel Xeon).", "first guesses at the step's saddles with the learned potential PET-MAD and D3(BJ), 2 runs (69 atoms): 190 to 407 s each on 16 vCPUs (AMD EPYC, Intel Xeon).", "relaxations with a learned potential, and not DFT, 2 runs (69 atoms): 16 to 40 s each on one shared H100.", "checks of the proposed structures with the learned potential PET-MAD and D3(BJ), 3 runs (69 atoms): 16 to 51 s each on 8 vCPUs (Intel Xeon).", "r²SCAN+rVV10 relaxation in our DFT code, with the learned potential PET-MAD choosing the steps, 10 runs (64 to 69 atoms): 104 to 766 s each on 16 vCPUs (AMD EPYC, Intel Xeon).", "r²SCAN+rVV10 single point in our DFT code, with a search for lower electronic states, 13 runs (64 to 69 atoms): 474 to 2,949 s each on 16 vCPUs (AMD EPYC, AMD EPYC 9755, Intel Xeon).", "r²SCAN+rVV10 relaxation of a molecule in our DFT code, with the learned potential PET-MAD choosing the steps (5 atoms): 41 s on 8 vCPUs (AMD EPYC).", "r²SCAN+rVV10 single point of a molecule in our DFT code, with a search for lower electronic states (5 atoms): 53 s on 8 vCPUs (AMD EPYC).", "search for the step's paths with the learned potential PET-MAD and D3(BJ) (69 atoms): 1,281 s on 16 vCPUs (AMD EPYC).", "searches for saddles and their ends with a learned potential, and not DFT, 3 runs (69 atoms): 7 to 74 s each on one shared H100.", "turning groups about their bonds, with no energies: 2 s on 4 vCPUs (AMD EPYC).", "r²SCAN+rVV10 search for saddles and their ends in our DFT code, with the learned potential PET-MAD choosing the steps (69 atoms): 3,490 s on 16 vCPUs (AMD EPYC 9R45).", "rev-vdW-DF2 single point in our DFT code, with a search for lower electronic states, 2 runs (69 atoms): 326 to 1,280 s each on 16 vCPUs (AMD EPYC, Intel Xeon).", "RPBE single point in our DFT code, with a search for lower electronic states, 2 runs (69 atoms): 591 to 609 s each on 16 vCPUs (Intel Xeon).", "rev-vdW-DF2 single points on 2 structures in our DFT code, with a search for lower electronic states (69 atoms): 760 s on 16 vCPUs (AMD EPYC).", "RPBE single points on 2 structures in our DFT code, with a search for lower electronic states (69 atoms): 912 s on 16 vCPUs (Intel Xeon).", "r²SCAN+rVV10 force constants by finite differences in our DFT code, 3 runs (69 atoms): 999 to 1,440 s each on 16 vCPUs (AMD EPYC, Intel Xeon)."]}